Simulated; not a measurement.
{"formula": "V2Rh3Cu", "space_group": "Cmmm", "property": "electric field gradients and quadrupole couplings", "method": {"name": "r²SCAN", "program": "dft", "known_error": "In our tests on 74 crystals, none a known magnet or with a U, 83 quadrupole couplings lay typically 10% from the measured ones, but small ones can be far off, and in four salts with nearly degenerate d orbitals Fe's Mössbauer splittings were mostly 1.6 to 3 times too large."}, "notes": ["The gradients are for atoms at rest. Vzz is the tensor's principal value of largest size. A coupling is the size of eQVzz/h, for the isotope's tabulated quadrupole moment Q (Stone, IAEA, INDC(NDS)-0833, 2021). A site's number counts its element's sites in the structure's order.", "The gradients are those of the magnetic state, whose order, uneven filling of the orbitals or slight distortion can give a site a gradient or an asymmetry that the structure's symmetry forbids. Where it makes a site's atoms differ, the largest is given. An NQR line leaves out the hyperfine field of that order, which would split it.", "The remaining notes are on the crystal's structure and ground state.", "r²SCAN can give a metal moments that are too large, or that the real one lacks, and can choose the wrong order."], "caution": "Some of these results are doubtful; see the notes after them.", "structure": {"cell": {"a": 3.923, "b": 11.58, "c": 3.494}, "sites": [["V", "4i", 0, 0.3334, 0], ["Rh", "2c", 0.5, 0, 0.5], ["Rh", "4j", 0, 0.1671, 0.5], ["Cu", "2a", 0, 0, 0]], "relaxed_in": "r²SCAN", "starting_structure": "a calculated one from the Alexandria database"}, "values": {"sites": {"V": {"Vzz_1e21_V_per_m2": -0.45, "asymmetry": 0.7, "isotope": "51V", "quadrupole_coupling_size_MHz": 0.568, "highest_NQR_line_MHz": 0.115}, "Rh1": {"Vzz_1e21_V_per_m2": -6.07, "asymmetry": 0.75}, "Rh2": {"Vzz_1e21_V_per_m2": 6.37, "asymmetry": 0.37}, "Cu": {"Vzz_1e21_V_per_m2": 1.79, "asymmetry": 0.96, "Vzz_axis": "along b", "isotope": "63Cu", "quadrupole_coupling_size_MHz": 9.54, "highest_NQR_line_MHz": 5.46}}}, "ground_state": {"method": "r²SCAN", "program": "dft", "energy_above_hull_meV_per_atom": 40, "magnetic_order": "antiferromagnetic", "kind_of_order_is_decided_in_this_method": false}, "notes_on_the_results": {"notes": ["By Löwdin's projections, Cu's d orbitals hold 9.66 electrons, and dxy + dx²−y² − (dxz + dyz)/2 − dz² is +0.01, with z along the axis of Vzz. These counts move charge from anions to cations, so they compare only between sites with like neighbours, and to about 0.03 electron. A positive imbalance makes Vzz more positive, but uneven p orbitals, which aren't counted, often outweigh it.", "At V, Rh1 and Rh2, a coarser mesh of k-points may change the gradient by up to a quarter, or by 0.04 × 10²¹ V/m² where it is small.", "Where the asymmetry is near 1, Vzz's sign and axis say little.", "The remaining notes are on the crystal's structure and ground state.", "The magnetic order is undecided, since the lowest states are too close to rank with confidence."]}, "run_times": {"this_property": ["r²SCAN single point with electric field gradients, 2 runs (12 atoms, spin-polarised): 29 s (540 k-points) and 69 s (1,152 k-points) on 16 vCPUs (Intel Xeon).", "r²SCAN single point (12 atoms, 540 k-points, spin-polarised): 44 s on 16 vCPUs (Intel Xeon).", "Together these used 38 vCPU-minutes."]}}